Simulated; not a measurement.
{"film": "amorphous MgAl₂O₄", "guest": "Cu", "charge": "+1", "method": "Plane-wave PAW DFT in our DFT code, at Γ, in fixed periodic cells with one added atom of the guest. Many starts were proposed by a learned potential, and r²SCAN found every structure here, with a cutoff of 330 eV, coarse grids and a held total spin. Energies are single points at those structures, with a free spin and the program's search for lower electronic states, in r²SCAN, r²SCAN+rVV10 and PBEsol at 570 eV, and in HSE06 and DD-PBE0 at 510 eV. (The cutoffs are smooth, and the program's warnings quote their upper ends, 10% higher.) Another method may prefer another site, spin or path than r²SCAN's. DD-PBE0 is PBE0 with 1/ε∞ of exact exchange, here 0.36. A full shell with a wide gap was tested for a magnetic state only in r²SCAN. There is no spin–orbit coupling, and no thermal or zero-point term. A cell's highest filled and lowest empty Kohn–Sham levels are given where they lie at the guest, shifted for its images, which can put them outside the gap.", "cells": "The film is modelled by 6 periodic cells, with no surface, which were chosen from 8 for a low energy and a wide gap. First the learned potential PET-MAD-S 1.6 quenched them from the melt at a median rate of about 60 K/ps, with springs to keep hot anions from pairing. r²SCAN, in an earlier build of our DFT code, then aged each by keeping whichever of over 100 local disturbances lowered it, and r²SCAN+rVV10 relaxed it to zero stress. This record uses 2 of them.", "check_against_measurements": "This film and charge haven't been checked. In the method's main check, which it missed, singly charged ions' barriers in SiO₂ and As₂Se₃ were about a quarter too low. Six looser comparisons were from 56% too low to 31% too high, and four disputed or doubtful measurements were missed by factors of 2 to 9.", "known_errors": "Cells' barriers scatter by a median 21% of their mean. A missed chain leaves a barrier too high, and a missed site too low. Searched twice as hard from another seed, 11 barriers under 2.8 eV moved by a mean of 7% (37% at worst). Higher ones are usually too high: 11 moved by a mean of 12% (39% at worst), mostly downwards. The RPA, at r²SCAN's structures, differed from 113 full shells' barriers by a mean of 4%, and VASP's r²SCAN from 14 barriers by 1%. In cells four times as large, 9 barriers at charge +1 moved by a mean of 1.4%, and 3 other saddles weren't found again. Real films have rarer and deeper traps, and other defects, than a few small cells do.", "film_alone": {"atoms_in_a_cell": {"Al": 30, "Mg": 15, "O": 60}, "density_g_per_cm3": 3.11, "r²SCAN_permittivity_at_Γ_as_a_median_of_three_cells": {"static": 8.49, "optical": 2.79}, "gap_at_Γ_eV": {"r²SCAN": 4.29, "r²SCAN+rVV10": 4.22, "PBEsol": 3.54, "HSE06": 5.33, "DD-PBE0": 7.17}}, "definitions": "A cell's barrier is the highest top on the lowest chain of hops found that takes the guest from its lowest site to a site at least 10 Å away, and counts from the lowest site. The search, in r²SCAN, pulled the guest from the low sites in many directions, ran elastic bands between some of them, converged the saddles that mattered, and relaxed to both sides of each. The other methods were run only at the first site and r²SCAN's one or two highest tops, so they can miss their own highest. It's that atom's own barrier, with no field and no other defect. The charge is the whole cell's, and the barrier has no correction for its images. The film's strain energy is that of its atoms as they stand, with the guest taken away, over the untouched film. Its lasting change compares the last site with the first, each emptied and relaxed. Two of the film's atoms count as bonded up to 0.33 Å over their covalent radii's sum, unless both are Si, Ge, B or P and they share two or more N, O or C neighbours. A bond is listed as broken or made only if their distance also changes by over 0.5 Å, and a metal's contacts with metals, Si or Ge aren't listed.", "this_charge's_mean_energy_over_the_stablest_at_mid-gap_eV": {"r²SCAN": 0.0, "HSE06": 0.0}, "mean_barrier_eV": {"r²SCAN": 1.72, "r²SCAN+rVV10": 1.76, "PBEsol": 1.75, "HSE06": 1.64, "DD-PBE0": 1.52}, "methods_spread_percent_of_r²SCAN's": 14, "methods_agree_on_the_cells'_order": true, "rates": {"about": "log₁₀ of the rate a second of such a move, from each method's mean barrier, with an assumed prefactor of 10¹³ a second, no field, and the film and the charge unchanged. An error of 0.2 eV is 1.5 powers of ten at 400 °C.", "100 °C": {"r²SCAN": -10.2, "r²SCAN+rVV10": -10.8, "PBEsol": -10.6, "HSE06": -9.1, "DD-PBE0": -7.5, "r²SCAN's_slowest_and_fastest_cells": [-15.4, -5.0]}, "400 °C": {"r²SCAN": 0.1, "r²SCAN+rVV10": -0.2, "PBEsol": -0.1, "HSE06": 0.7, "DD-PBE0": 1.6, "r²SCAN's_slowest_and_fastest_cells": [-2.7, 3.0]}}, "by_cell": {"cell 1": {"search": "375 pulls and 14 bands met 79 sites and 31 converged saddles, in 10,365 force calls, of which the last 3,694 gained little or nothing.", "barrier_eV": {"r²SCAN": 2.1, "r²SCAN+rVV10": 2.15, "PBEsol": 2.16, "HSE06": 1.98, "DD-PBE0": 1.83, "RPA on r²SCAN's orbitals, at Γ only, with a screening cutoff of 400 eV": 2.04}, "r²SCAN": {"lowest_site": {"film's_bonds_changed": "none", "neighbours_Å": "O 1.87, O 1.88, O 2.51, Al 2.82", "guest's_Bader_charge_e": 0.61, "cell's_moment_μB": 0, "highest_filled_level": {"over_the_film's_valence_edge_eV": 0.75, "share_on_the_guest": 0.73}, "film's_strain_energy_eV": 0.59, "atoms_within_3.6_Å_of_the_guest_xyz": "O 0.46 1.74 -0.52; O -0.87 -1.35 0.97; O 2.16 -1.02 0.77; Al -1.21 -0.31 2.41; O -1.87 -1.23 -1.62; Al -0.90 1.99 -1.71; Al 2.34 -1.17 -1.05; Mg -0.15 2.67 1.15; O -2.38 1.59 -0.60; O -1.15 1.42 2.29; Mg 0.88 -2.21 1.72; Al 2.23 2.01 -0.76; Al -2.09 -2.29 0.01; Al -3.01 0.03 -1.13; O 2.82 0.56 -1.46; O 1.50 -1.21 -2.68; O -1.48 0.89 -2.95; O 0.23 -0.95 3.34; O 1.62 -2.96 -0.99; O 2.01 0.88 2.76"}, "highest_top": {"distance_from_the_lowest_site_Å": 2.3, "film's_bonds_changed_since_then": {"broken": {"Al–O": 3, "Mg–O": 1}, "made": {"Al–O": 1, "Mg–O": 2}}, "neighbours_Å": "O 1.87, O 1.93, O 2.17, O 2.24, Al 2.39, O 2.47", "guest's_Bader_charge_e": 0.59, "cell's_moment_μB": 0, "highest_filled_level": {"over_the_film's_valence_edge_eV": 1.7, "share_on_the_guest": 0.75}, "film's_strain_energy_eV": 2.38, "atoms_within_3.6_Å_of_the_guest_xyz": "O 0.98 1.54 0.38; O 0.17 -1.88 0.41; O 0.31 -0.49 -2.09; O -1.79 0.86 -1.05; Al -0.35 1.15 -2.06; O 0.12 -0.05 2.47; Al 1.11 -1.35 1.82; Al 0.55 1.60 2.04; Al 0.21 -2.25 -1.48; Mg -2.11 1.73 0.65; O 2.70 -1.05 1.13; O -0.92 2.57 2.02; O 0.62 2.61 -2.09; Al 1.68 2.95 -0.52; Mg -1.23 -3.15 0.94"}, "hops": [{"top_eV": 2.1, "neighbours_at_the_top_Å": "O 1.87, O 1.93, O 2.17, O 2.24, Al 2.39, O 2.47", "next_site_eV": 0.16, "neighbours_there_Å": "O 1.88, O 1.91, O 2.15, O 2.56", "guest_moves_Å": 4.8, "film's_largest_move_Å": 0.2}, {"top_eV": 2.06, "neighbours_at_the_top_Å": "O 2.09, O 2.10, O 2.15, Mg 2.38, O 2.45, Mg 2.56", "next_site_eV": 0.78, "neighbours_there_Å": "O 1.83, O 1.88, O 2.22, Mg 2.47, O 2.56", "guest_moves_Å": 3.1, "film's_largest_move_Å": 1.2, "lesser_sites_passed": 1}, {"top_eV": 1.07, "neighbours_at_the_top_Å": "O 1.79, O 1.82, O 2.53", "next_site_eV": 0.92, "neighbours_there_Å": "O 1.77, O 1.81, Mg 2.55", "guest_moves_Å": 1.2, "film's_largest_move_Å": 0.9, "lesser_sites_passed": 1}, {"top_eV": 1.14, "neighbours_at_the_top_Å": "O 1.86, O 1.94, O 2.22, O 2.37, Al 2.40, Mg 2.57", "next_site_eV": 0.07, "neighbours_there_Å": "O 1.87, O 1.87, O 2.48, Al 2.79", "guest_moves_Å": 2.5, "film's_largest_move_Å": 0.3}], "film's_bonds_changed_at_the_end": {"broken": {"Mg–O": 1}, "made": {"Mg–O": 1}}, "lasting_change_in_the_film_eV": 0.04}}, "cell 2": {"search": "331 pulls and 16 bands met 67 sites and 11 converged saddles, in 6,165 force calls, of which the last 3,792 gained little or nothing.", "barrier_eV": {"r²SCAN": 1.33, "r²SCAN+rVV10": 1.37, "PBEsol": 1.34, "HSE06": 1.29, "DD-PBE0": 1.2}, "r²SCAN": {"lowest_site": {"film's_bonds_changed": {"broken": {"Mg–O": 5}, "made": {"Al–O": 1, "Mg–O": 1}}, "neighbours_Å": "O 1.93, O 1.94, O 2.34", "guest's_Bader_charge_e": 0.65, "cell's_moment_μB": 0, "highest_filled_level": {"over_the_film's_valence_edge_eV": 0.87, "share_on_the_guest": 0.77}, "film's_strain_energy_eV": 0.76, "atoms_within_3.6_Å_of_the_guest_xyz": "O -1.92 -0.10 -0.12; O 1.79 0.75 -0.09; O 0.45 -0.29 2.28; Al -2.02 0.07 -1.90; Al 1.36 2.50 0.00; O 0.02 2.63 1.19; Mg 2.37 0.20 1.78; Al -2.58 1.29 0.89; Al -0.08 1.50 2.63; O -0.91 -0.92 -2.76; O -1.80 0.89 2.37; Al 2.69 0.44 -1.68; O 1.84 -0.75 -2.58; Al -0.87 -1.35 2.90; O 0.83 2.80 -1.62; Mg -2.69 -2.02 0.16; O -1.94 1.78 -2.10"}, "highest_top": {"distance_from_the_lowest_site_Å": 4.3, "film's_bonds_changed_since_then": {"broken": {"Al–O": 1, "Mg–O": 4}, "made": {"Mg–O": 7}}, "neighbours_Å": "O 1.83, O 1.97, O 1.97, Mg 2.40", "guest's_Bader_charge_e": 0.59, "cell's_moment_μB": 0, "highest_filled_level": {"over_the_film's_valence_edge_eV": 1.84, "share_on_the_guest": 0.75}, "film's_strain_energy_eV": 2.22, "atoms_within_3.6_Å_of_the_guest_xyz": "O 0.15 -0.73 1.67; O 0.41 -0.79 -1.75; O -1.10 1.52 -0.58; Mg -1.48 -1.36 -1.31; Al 1.30 0.53 2.11; O 1.23 1.97 1.17; Al -0.37 2.54 0.59; Al 1.48 0.36 -2.52; Al 1.05 -2.52 -1.71; O -2.77 -1.66 0.09; O 2.45 -2.05 -0.58; O 1.67 2.05 -2.07; Al -2.48 1.56 -1.65; O -2.65 -0.19 -2.32; Al -0.39 -1.12 3.32; O -0.74 -3.36 1.02; O -0.72 -3.01 -1.81"}, "hops": [{"top_eV": 0.54, "neighbours_at_the_top_Å": "O 2.09, O 2.20, O 2.33, O 2.39", "next_site_eV": 0.08, "neighbours_there_Å": "O 1.92, O 1.93, O 2.49", "guest_moves_Å": 0.9, "film's_largest_move_Å": 1.0, "lesser_sites_passed": 1}, {"top_eV": 1.33, "neighbours_at_the_top_Å": "O 1.83, O 1.97, O 1.97, Mg 2.40", "next_site_eV": 0.29, "neighbours_there_Å": "O 1.84, O 1.84, O 2.26", "guest_moves_Å": 5.2, "film's_largest_move_Å": 0.6}, {"top_eV": 1.24, "neighbours_at_the_top_Å": "O 1.96, O 2.00, O 2.06, Mg 2.50", "next_site_eV": 0.34, "neighbours_there_Å": "O 1.91, O 1.96, O 2.26, Mg 2.63", "guest_moves_Å": 3.8, "film's_largest_move_Å": 0.5}, {"top_eV": 0.85, "neighbours_at_the_top_Å": "O 1.95, O 2.02, O 2.22, Al 2.59", "next_site_eV": 0.67, "neighbours_there_Å": "O 2.03, O 2.07, O 2.15, Mg 2.58", "guest_moves_Å": 2.4, "film's_largest_move_Å": 0.3}], "film's_bonds_changed_at_the_end": {"broken": {"Al–O": 1, "Mg–O": 2}, "made": {"Mg–O": 5}}, "lasting_change_in_the_film_eV": -0.07}}}, "run_times": ["further relaxations at one charge, in r²SCAN at the searches' cutoff, in our DFT code, 2 runs (106 atoms): 526 to 622 s each on 16 vCPUs (Intel Xeon).", "a stretch of the search for hops, in r²SCAN at the searches' cutoff, in our DFT code, 5 runs (106 atoms): 373 to 7,742 s each on 16 vCPUs (AMD EPYC, AMD EPYC 9755, Intel Xeon).", "single points in r²SCAN, with the search for lower states, in our DFT code, 8 runs (105 to 106 atoms): 28 to 255 s each on 8 vCPUs (AMD EPYC, AMD EPYC 9755, Intel Xeon).", "single points in r²SCAN, then r²SCAN+rVV10, then PBEsol, with the search for lower states, in our DFT code, 6 runs (106 atoms): 69 to 227 s each on 8 vCPUs (AMD EPYC, Intel Xeon).", "single points in HSE06, then DD-PBE0, with the search for lower states, in our DFT code, 6 runs (106 atoms): 15 s each on one H100.", "relaxations of the film with the guest taken out, in r²SCAN at the searches' cutoff, in our DFT code, 2 runs (105 atoms): 175 to 252 s each on 4 vCPUs (Intel Xeon).", "single point with r²SCAN, then the RPA, in our DFT code, 3 runs (106 atoms): 29 s each on one H100.", "bands that could complete a lower chain, in r²SCAN at the searches' cutoff, in our DFT code (106 atoms): 24 s on one H100."]}